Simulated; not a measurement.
{"step": "CH2NH* → CH2* + NH*", "face": "Ti₅Si₃(0001)", "about": "Part of a network of reactions for the thermal atomic layer deposition of Ti5Si3 on itself. The slab was cut from the crystal at rev-vdW-DF2's lattice (a = 7.444, c = 5.105 Å), and is 7.7 Å thick, with its lowest 53% of atoms held and Si and Ti outermost. In rev-vdW-DF2 it had the lowest surface energy of 13 endings of 3 low-index faces that aren't polar, each in its smallest cell, at chemical potentials midway between those of the film's equilibria with its two neighbouring solids. It's a magnet in rev-vdW-DF2, with up to 0.3 μB on an atom, and the learned potentials that proposed its structures take no spin. In rev-vdW-DF2's tests of this slab with Cl, CO and an adatom, a finer k-mesh than the energies' moved an energy of adsorption by up to 0.005 eV (0.2%), and more held layers by 0.08 eV (3.8%), where the percentages are of those energies' mean size. The moments lie in the slab's held underside, and the calculated crystal has none. They vary by a few μB a cell with the method and the k-mesh, at little cost in energy. r²SCAN+rVV10 would make the clean slab a stronger magnet, and 10 meV an atom lower than without spin, but that state isn't used.", "method": "Plane-wave PAW DFT in our DFT code. rev-vdW-DF2 made the structures and vibrations, from starts that learned potentials proposed, and r²SCAN+rVV10, optB88-vdW and RPBE are single points on those structures. optB88-vdW is close kin to rev-vdW-DF2, so their agreement shows little, and RPBE has no dispersion, so it binds large fragments too weakly. A star marks what is adsorbed. Each fragment is alone in its cell on a clean face, where a film that grows is crowded and rough. Energies are electronic, with no zero-point energy unless they say so. The slab is Ti54Si36, with its lowest 48 atoms held, in a cell of 1.44 nm² by 25 Å, with a dipole correction. Its k-mesh is 2×2 shifted for structures and 3×3 shifted for energies, which are extrapolated from a Gaussian smearing of 0.2 eV. Each energy had a search for lower electronic states. rev-vdW-DF2's also tested for a magnet, and the other methods have spin only where it found one. Wavenumbers are with the slab held still, so by the reduced mass the stretch of a bond to one of its atoms is too low, by up to about half where that atom is much the lighter. Reactants and products are each at their lowest found, and apart, from runs that aren't among those timed here. Free molecules and solids were relaxed in rev-vdW-DF2 too, in cells and meshes of their own, and each method has one cutoff for them and the slab. Atoms count as bonded within 1.22 times the sum of their covalent radii plus 0.1 Å, and hollows of different stacking aren't told apart.", "search": "The learned potential PET-MAD began 18 scans and 40 guesses with the bonds half made, and refined the lowest, which it also tried at 24 other places. Another learned potential climbed from 32 copies of the lowest tops. DFT tried 2 of the lowest paths, and a lower one may exist. Moves between sites and conformers are taken to be faster than the step. One calculator jumped between all these structures, which is the likely cause of any warning on its trajectory's energy.", "known_errors": ["Against 15 barriers of small molecules on Ru, Rh, Ir and NiAl, derived from measurements (three are those of functionals that match molecular beams, one of them RPBE), the mean absolute error was 0.41 eV (46% of the mean size) in rev-vdW-DF2, 0.50 (55%) in r²SCAN+rVV10, 0.35 (39%) in optB88-vdW and 0.16 (18%) in RPBE. On average rev-vdW-DF2 put the 7 from the gas 0.56 eV (77%) too low, the 5 splittings on the surface 0.29 eV (31%) too low and the 3 recombinations 0.28 eV (22%) too high. In rev-vdW-DF2, 29 differences between them of over 0.2 eV (0.87 on average) were 58% off, and 86% had the right sign. So rev-vdW-DF2 missed our pass mark (0.2 eV and 25%, with differences under 50% off and 85% right in sign). RPBE met it. Trends between faces are barely tested. No measured case had a halogen, a precursor or a large ligand, or was on Mo or a silicide.", "A random 162 steps were searched again on PET-MAD alone, about three times as hard and from another seed. In rev-vdW-DF2 its top was over 0.1 eV lower (about 14% of a typical barrier) in 24, and that much higher in 11. Only 10 of the lower ones were converged saddles that lead to the products, and those were at most 0.5 eV lower.", "As a test of the program alone, VASP made r²SCAN+rVV10 single points on the same structures for 1099 steps of smaller fragments without spin. Its barriers differed from our DFT code's by a mean 0.004 eV (0.6% of their mean size), and by at most 0.03."], "outcome": "The top is a saddle that was converged on DFT's forces, with a negative curvature along its mode. DFT relaxations from its two sides gave the structures before and after it. Those could stop at 0.05 eV/Å, so either may be a shelf and no true minimum.", "top_above_the_reactants_eV": {"rev-vdW-DF2": 0.77, "r²SCAN+rVV10": 0.83, "optB88-vdW": 0.75, "RPBE": 0.8, "range": "0.08 eV, 10% of their mean size (0.08 eV without RPBE)"}, "top_above_the_free_molecule_eV": {"rev-vdW-DF2": -2.05, "r²SCAN+rVV10": -2.18, "optB88-vdW": -1.99, "RPBE": -1.0, "range": "1.18 eV, 65% of their mean size (0.19 eV without RPBE)", "signs": "agree"}, "reaction_energy_eV": {"rev-vdW-DF2": -1.67, "r²SCAN+rVV10": -1.79, "optB88-vdW": -1.65, "RPBE": -1.49, "range": "0.30 eV, 18% of their mean size (0.14 eV without RPBE)", "signs": "agree"}, "rates": {"about": "By transition-state theory, at kT/h over the highest in free energy of the top and the two sides, with no tunnelling, diffusion or count of equivalent paths. Where two fragments meet, a constant is per site, and is to be multiplied by both coverages. The adsorbate's atoms vibrate harmonically on a rigid slab, with imaginary modes and those under 50 cm⁻¹ raised to that, which understates the entropy of what is loosely bound.", "°C": [200, 300, 400], "forward": {"rev-vdW-DF2_zero_point_change_to_the_top_eV": -0.1, "rev-vdW-DF2_prefactor_over_the_top_at_300_°C_per_s": "1.3e+13", "log10_rate_constant_per_s": {"rev-vdW-DF2": [5.8, 7.2, 8.1], "r²SCAN+rVV10": [5.3, 6.7, 7.7], "optB88-vdW": [6.1, 7.4, 8.3], "RPBE": [5.5, 6.9, 7.9], "range": [0.8, 0.7, 0.6], "range_without_RPBE": [0.8, 0.7, 0.6]}}, "backward": {"rev-vdW-DF2_zero_point_change_to_the_top_eV": 0.05, "rev-vdW-DF2_prefactor_over_the_top_at_300_°C_per_s": "2.5e+12", "log10_rate_constant_per_s": {"rev-vdW-DF2": [-14.2, -9.5, -6.3], "r²SCAN+rVV10": [-16.1, -11.1, -7.6], "optB88-vdW": [-13.7, -9.2, -6.0], "RPBE": [-12.5, -8.2, -5.2], "range": [3.6, 2.9, 2.4], "range_without_RPBE": [2.4, 1.9, 1.6]}}, "from_the_gas": {"about": "Of an ideal gas that is trapped at every collision, and then either leaves or takes this step, on 15 sites a nm².", "collisions_per_site_and_s_at_10_Pa": [15000.0, 14000.0, 13000.0], "log10_chance_per_collision": {"rev-vdW-DF2": [0.0, 0.0, 0.0], "r²SCAN+rVV10": [0.0, 0.0, 0.0], "optB88-vdW": [0.0, 0.0, 0.0], "RPBE": [0.0, 0.0, 0.0], "range": [0.0, 0.0, 0.0], "range_without_RPBE": [0.0, 0.0, 0.0]}}}, "in_rev-vdW-DF2": {"apart": {"CH2NH*": "C to 1 Si and 1 Ti; H to 1 Ti; N to 3 Ti", "CH2*": "C to 3 Ti; H to 1 Ti (×2)", "NH*": "N to 3 Ti"}, "along_the_path": {"before": {"eV_against_the_top_on_the_structures_mesh": -0.77, "parting_C1–N4_Å": 1.46, "bonded": "C to 1 Si and 1 Ti; H to 1 Ti; N to 3 Ti"}, "top": {"eV_against_the_top_on_the_structures_mesh": 0.0, "parting_C1–N4_Å": 2.0, "bonded": "C to 1 Si and 1 Ti; H to 1 Ti; N to 3 Ti"}, "after": {"eV_against_the_top_on_the_structures_mesh": -1.13, "parting_C1–N4_Å": 2.78, "bonded": "C to 1 Si and 1 Ti; N to 3 Ti"}}, "at_the_top": {"bonds_to_the_slab_Å": {"C1–Si(s)": [1.99], "C1–Ti(s)": [2.08], "H2–Ti(s)": [2.1], "N4–Ti(s)": [2.01, 2.07, 2.3]}, "own_bonds_Å": {"C1–H2": 1.14, "C1–H3": 1.09, "N4–H5": 1.03}, "bader_charge_e": -1.55, "bader_charges_e": {"C1": -0.74, "H2": 0.01, "H3": 0.07, "N4": -1.25, "H5": 0.36}, "work_function_eV": {"clean": 4.54, "with_it": 4.15}, "d_band_centre_of_the_bonded_atoms_when_clean_eV": 0.95, "moment_of_the_cell_μB": {"clean": 2.07, "with_it": 1.12}, "largest_move_of_a_slab_atom_Å": 0.26, "wavenumbers_cm-1": "524i 205 278 349 452 455 589 626 652 825 882 1362 2591 3064 3338", "structure_Å": "C1 0.00 0.00 1.47; H2 0.46 0.97 1.85; H3 -0.19 -0.64 2.34; N4 -1.92 0.23 0.96; H5 -2.25 0.30 1.93; Ti(s) -0.22 1.35 -0.09; Si(s) 0.83 -1.00 -0.03; Ti(s) -1.85 -1.41 -0.21; Ti(s) -3.22 1.32 -0.23"}}, "notes": ["No barrier was sought between the gas and its adsorbed state."], "doubts": ["Some of these results are doubtful; see the notes after them."], "notes_on_the_results": {"doubts": ["CH2NH* has no spin in r²SCAN+rVV10, which would make the slab a stronger magnet. Its energy includes rev-vdW-DF2's change with spin less the clean slab's, of -0.02 eV.", "CH2NH* had the program's warning on its electronic state: unconfirmed state.", "CH2* has no spin in r²SCAN+rVV10, which would make the slab a stronger magnet. Its energy includes rev-vdW-DF2's change with spin less the clean slab's, of -0.01 eV.", "CH2* had the program's warning on its electronic state: unconfirmed state.", "NH* has no spin in r²SCAN+rVV10, which would make the slab a stronger magnet. Its energy includes rev-vdW-DF2's change with spin less the clean slab's, of -0.02 eV.", "NH* had the program's warning on its electronic state: unconfirmed state.", "The top has no spin in r²SCAN+rVV10, which would make the slab a stronger magnet. Its energy includes rev-vdW-DF2's change with spin less the clean slab's, of -0.02 eV.", "The top had the program's warning on its electronic state: unconfirmed state."]}, "run_times": ["a search for a fragment's poses with the learned potential PET-MAD (95 atoms): 375 s on 16 vCPUs (Intel Xeon).", "a search for a step's saddles with the learned potential PET-MAD (95 atoms): 377 s on 16 vCPUs (AMD EPYC).", "rev-vdW-DF2 search for a saddle and its ends in our DFT code, with the learned potential PET-MAD choosing the steps (95 atoms): 7,586 s on 16 vCPUs (Intel Xeon).", "rev-vdW-DF2 relaxation of a slab in our DFT code (90 atoms): 360 s on 16 vCPUs (AMD EPYC).", "rev-vdW-DF2 single point on a slab in our DFT code, with a search for lower electronic states, 5 runs (90 to 95 atoms): 38 to 9,352 s each on 16 vCPUs (AMD EPYC, Intel Xeon).", "r²SCAN+rVV10 single point on a slab in our DFT code, with a search for lower electronic states, 2 runs (90 to 95 atoms): 334 to 943 s each on 16 vCPUs (Intel Xeon).", "optB88-vdW single point on a slab in our DFT code, with a search for lower electronic states, 2 runs (90 to 95 atoms): 889 to 1,062 s each on 16 vCPUs (AMD EPYC).", "RPBE single point on a slab in our DFT code, with a search for lower electronic states, 2 runs (90 to 95 atoms): 1,175 to 1,201 s each on 16 vCPUs (AMD EPYC).", "searches for saddles and their ends with a learned potential, and not DFT (95 atoms): 15 s on one shared H100.", "rev-vdW-DF2 force constants of an adsorbate by finite differences in our DFT code (95 atoms): 1,507 s on 16 vCPUs (Intel Xeon)."]}